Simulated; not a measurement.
{"formula": "YVRh2Bi2", "space_group": "Pmn2_1", "property": "orbital make-up of the electronic states", "method": {"name": "r²SCAN, with Löwdin's projections of the states", "program": "our DFT code", "known_error": "In our tests on 61 crystals, our DFT code and VASP agreed within 0.05 eV on a centre and 1 point on a share nine times in ten, but another choice of orbitals often changes a share by 10 to 60% of itself, and typically moves a centre by 0.1 eV, or by 0.3 for an early metal's d and 0.7 for a metal's p."}, "notes": ["Our DFT code projects the states on free atoms' orbitals, made orthogonal by Löwdin's method, and our own script averages over energy, so counts and shares are approximate.", "A shell's centre is the mean energy of the middle 80% of its filled states, over all its element's atoms, and its marks are the means around their 10% and 90% points. Its count includes its share of the bonds, so a formally empty shell has one too.", "Energies are from the valence-band top, and states are counted down to −12 eV, or −17 for Y 4d, V 3d, Bi 6s and Bi 6p. A shell may have gaps between its marks, so its centre is a mean and needn't be a level. Weight in a distant band can pull a mark far out, and the centre too.", "The shares of the highest filled and the lowest empty state are means over any states that are degenerate with them. Those within 0.3 eV can differ, since a flatter band nearby can outweigh that state.", "The rest of the states lies in shells that aren't named, such as most elements' outer s, or in no orbital, as between the atoms. Most metals' empty p shells aren't projected on, so their neighbours' counts and shares take in part of that weight.", "The d shell of Y is wide enough to take in part of the neighbours' states, so its weight in the filled states can be too high.", "These states are calculated without spin–orbit coupling, which would split Bi 6p.", "The remaining notes are on the crystal's structure and ground state.", "Without spin–orbit coupling, the gap in r²SCAN of a compound of Pb, Bi or Po can be far wider than the real one, as it is in PbTe and Bi₂Te₃."], "values": {"filled_shells": {"Y 4d": {"electrons_per_atom": 2.1, "centre_eV": -2.22, "lower_mark_eV": null, "upper_mark_eV": -0.4}, "V 3d": {"electrons_per_atom": 3.8, "centre_eV": -1.69, "lower_mark_eV": -3.8, "upper_mark_eV": -0.4}, "Rh 4d": {"electrons_per_atom": 8.4, "centre_eV": -2.66, "lower_mark_eV": -4.1, "upper_mark_eV": -1.2}, "Bi 6s": {"electrons_per_atom": 1.6, "centre_eV": -11.32, "lower_mark_eV": -11.8, "upper_mark_eV": -8.5}, "Bi 6p": {"electrons_per_atom": 3.5, "centre_eV": -3.07, "lower_mark_eV": -4.9, "upper_mark_eV": -0.7}}, "shares_within_0.3_eV_of_the_valence_band_top_percent": {"V 3d": 37, "Y 4d": 23, "Rh 4d": 18, "Bi 6p": 17, "the rest": 5}, "shares_within_0.3_eV_of_the_conduction_band_bottom_percent": {"V 3d": 79, "Rh 4d": 11, "Bi 6p": 4, "Y 4d": 3, "Bi 6s": 1, "the rest": 2}, "shares_of_the_highest_filled_state_percent": {"V 3d": 38, "Y 4d": 32, "Rh 4d": 13, "Bi 6p": 13, "the rest": 4}, "shares_of_the_lowest_empty_state_percent": {"V 3d": 85, "Rh 4d": 8, "Bi 6p": 3, "Y 4d": 1, "the rest": 2}}, "structure": {"cell": {"a": 4.567, "b": 8.941, "c": 6.383}, "sites": [["Y", "2a", 0, 0.1263, 0], ["V", "2a", 0, 0.6172, 0.0364], ["Rh", "2a", 0, 0.3959, 0.2878], ["Rh", "2a", 0, 0.8378, 0.2334], ["Bi", "2a", 0, 0.1282, 0.496], ["Bi", "2a", 0, 0.6235, 0.5517]], "relaxed_in": "r²SCAN", "starting_structure": "a calculated one from the Open Quantum Materials Database"}, "ground_state": {"method": "r²SCAN", "program": "our DFT code", "energy_above_hull_meV_per_atom": 87, "magnetic_order": "none"}, "notes_on_the_results": {"notes": ["Part of Y 4d lies far down, among the s bands, which pull its lower mark down to −7.4 eV, so that isn't given as a value."]}, "run_times": {"this_property": ["Our DFT code, r²SCAN single point with density of states (12 atoms, 140 k-points, 756-point k-mesh for the density of states): 60 s on 16 vCPUs (AMD EPYC)."]}}